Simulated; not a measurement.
{"formula": "CoNiZnGa", "space_group": "F-43m", "property": "Bader charges", "method": {"name": "r²SCAN, with Bader's analysis of the density", "program": "our DFT code", "known_error": "In our tests on over 100 crystals, our DFT code's and VASP's mean charges of an element differed by 0.01 e in the median, and by about 0.3 e at most, in perchlorates, where our DFT code's match a calculation with all the electrons."}, "notes": ["A Bader charge is not an oxidation state: in a salt it's usually smaller, and in an alloy it also counts how the atoms share the space.", "Our own script averages the atoms' charges, and gives any maximum of the density on a bond between two like atoms of a non-metal or metalloid to those atoms.", "Electrons between the atoms, as in an electride, count as an atom's unless the density has a maximum there.", "The remaining notes are on the crystal's structure and ground state.", "r²SCAN puts the magnetic metals Cr, Fe and Co too low in energy beside many of their compounds, so one that has been made can seem unstable, most of all where that element is among its competing phases.", "r²SCAN can give a metal moments that are too large, or that the real one lacks, and can choose the wrong order."], "values": {"mean_charges_e": {"Co": -0.13, "Ni": -0.35, "Zn": 0.24, "Ga": 0.25}, "mean_basin_volumes_Å3": {"Co": 11.9, "Ni": 12.2, "Zn": 11.0, "Ga": 12.1}}, "structure": {"cell": {"a": 5.734}, "sites": [["Co", "4a", 0, 0, 0], ["Ni", "4b", 0.5, 0.5, 0.5], ["Zn", "4c", 0.25, 0.25, 0.25], ["Ga", "4d", 0.75, 0.75, 0.75]], "relaxed_in": "r²SCAN", "starting_structure": "a calculated one from the Open Quantum Materials Database"}, "ground_state": {"method": "r²SCAN", "program": "our DFT code", "energy_above_hull_meV_per_atom": 8, "magnetic_order": "antiferromagnetic"}, "run_times": {"this_property": ["Our DFT code, r²SCAN single point with Bader charges (8 atoms, 864 k-points, spin-polarised): 2.1 min on 4 vCPUs (AMD EPYC)."]}}